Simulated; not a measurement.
{"material": "amorphous As₁₉P₁₅Sb₁₀Te₅₆", "family": "selector and phase-change alloys", "design": {"base": "Te", "second": "Sb", "second_percent": 10, "third": "P", "third_percent": 15, "fourth": "As", "fourth_percent": 19}, "nominal_atomic_percent": {"As": 19.0, "P": 15.0, "Sb": 10.0, "Te": 56.0}, "method": "One cell of this glass, which learned potentials quenched from the melt and DFT then relaxed. One cell's values scatter about the glass's. The melts were cooled under a load, which was chosen to bring six trial glasses near their measured densities. So fast a quench leaves more disorder than a real glass has, and the composition may really crystallise or unmix. The cells were relaxed in r²SCAN+rVV10 at one k-point, without spin, first by VASP and then more tightly by our DFT code, which moved this cell's atoms by up to 0.38 Å. The density, the neighbours, the spectrum and HSE06's levels are our DFT code's, of the cells as it left them. The moduli, the formation energy and any dielectric constant are VASP's, of the cells as VASP had left them. A cell counts as relaxed if no force is over 0.15 eV/Å. A learned potential proposes how the ions follow a strain or a field, and directions in which it slides are pinned. That can leave one cell's modulus a fifth too high. The moduli are Voigt's averages, an upper bound. Neighbours are counted within 0.4 Å of the sum of their covalent radii but not across four-membered rings, and their means are over the atoms. The mean bond length averages each kind of bond's median. The formation energy is from the elements' crystals and molecules, whose runs had their own cutoff and k-meshes, with no correction. The electrons' responses are plain r²SCAN's. The spectrum is our DFT code's, of independent electrons on a 2×2×2 mesh, with the empty bands raised by HSE06's shift. Tauc's line is fitted where α is 100,000 to 400,000 per cm. The index is at 1550 nm, from that spectrum alone. The index leaves out the defects' absorption, below the Tauc gap or under 0.25 eV in r²SCAN. A nearly gapless cell's index can be a fifth from the others'. In plain r²SCAN this cell's gap is 0.25 eV at Γ, but it has none on the spectrum's mesh, so a gap at Γ overstates its band gap.", "check_against_measurements": {"summary": "Against measurements on chalcogenide films and glasses, this method's mean error, and its root-mean-square error in a change, were: density 3% low and 4% (32 cases, and 1 with no value); Young's modulus 14% low and 20% (32 cases); index 7% high and 11% (18 cases); dielectric constant κ 4% high and 24% (8 cases, and 2 with no value); Tauc gap 22% low and 29% (27 cases). Over amorphous materials of all sorts, they were 1% high and 2% for 50 bond lengths, and 1% high and 13% for 53 coordination numbers. Between like materials the Tauc gap did no better than predicting no change. There were too few cases to judge dielectric constant κ. No formation energy or thermal conductivity was compared. The check didn't have our DFT code's relaxation, spectra and levels, so the errors with those are untested.", "properties": {"density": {"bar": "met", "least_change_taken_as_resolved": "10%"}, "Young's modulus": {"bar": "missed, with an error in a change of 20%, against a bar of 13% and 44% for predicting no change", "least_change_taken_as_resolved": "22%"}, "refractive index": {"bar": "missed, with an error in a change of 11%, against a bar of 3.5% and 22% for predicting no change", "least_change_taken_as_resolved": "13%"}, "mean bond length": {"bar": "missed, with an error in a change of 2.7% among films, against a bar of 2% and 22% for predicting no change", "least_change_taken_as_resolved": "4%"}, "mean coordination number": {"bar": "missed, with an error in a change of 13% (15% among films), against a bar of 10% and 69% for predicting no change", "least_change_taken_as_resolved": "17%"}}, "failed": {"Tauc gap, between like materials": "an error in a change of 29%, against a bar of 9% and 24% for predicting no change"}}, "atoms_in_the_cell": {"As": 19, "P": 15, "Sb": 10, "Te": 56}, "density_g_per_cm3": 5.452, "youngs_modulus_gpa": null, "mean_coordination": 2.54, "mean_bond_length_angstrom": 2.67, "formation_energy_ev_per_atom": 0.108, "refractive_index": 4.96, "bulk_modulus_gpa": null, "shear_modulus_gpa": null, "hse06_gap_between_levels_at_gamma_ev": 0.365, "failures": ["It gave no response to a field. As VASP had left it, its gap in r²SCAN is under 0.25 eV, which is too narrow for a finite field."], "structure_from_the_learned_potential": {"cubic_cell_side_angstrom": 14.466, "positions_angstrom": {"As": [[3.045, 0.285, 11.945], [11.524, 9.303, 5.231], [13.409, 2.868, 1.355], [7.806, 6.817, 13.188], [12.123, 6.986, 5.842], [8.124, 7.957, 4.759], [0.301, 13.523, 4.572], [5.007, 5.834, 7.498], [1.075, 7.402, 3.618], [7.357, 0.877, 5.939], [9.464, 10.487, 2.458], [12.325, 6.158, 3.499], [0.13, 5.124, 3.812], [13.778, 6.604, 0.541], [6.874, 7.146, 8.625], [2.768, 2.394, 3.096], [4.354, 1.977, 8.255], [7.301, 13.811, 12.353], [6.452, 2.821, 7.213]], "P": [[9.475, 6.218, 5.625], [10.068, 8.532, 3.586], [2.841, 5.979, 10.17], [5.84, 0.762, 13.49], [7.383, 2.452, 9.338], [4.604, 8.725, 9.269], [4.03, 14.027, 13.968], [4.418, 7.378, 11.04], [4.53, 4.676, 9.529], [4.892, 1.833, 11.731], [3.445, 7.637, 7.723], [5.828, 0.93, 9.879], [13.508, 7.923, 2.502], [6.096, 5.957, 10.536], [0.426, 4.729, 1.538]], "Sb": [[0.192, 8.56, 10.869], [3.255, 6.275, 1.199], [0.508, 4.941, 8.282], [2.047, 13.558, 8.894], [10.889, 0.343, 3.939], [7.655, 3.52, 12.041], [7.442, 6.467, 2.574], [1.656, 1.61, 5.548], [0.389, 14.141, 1.926], [9.6, 1.035, 9.103]], "Te": [[4.4, 11.575, 13.671], [0.961, 2.594, 9.904], [11.69, 13.68, 1.381], [6.324, 12.006, 4.403], [1.705, 11.035, 7.596], [11.036, 7.986, 9.025], [9.308, 10.398, 12.693], [6.042, 9.485, 2.327], [8.851, 1.765, 1.453], [3.903, 0.063, 6.401], [8.026, 12.502, 0.068], [12.017, 12.472, 10.444], [5.005, 5.693, 4.099], [8.963, 4.408, 3.943], [9.312, 1.161, 12.271], [8.885, 5.504, 7.962], [1.325, 11.177, 4.762], [7.551, 13.471, 7.734], [2.49, 4.245, 6.382], [9.626, 5.502, 11.666], [1.775, 4.784, 12.117], [13.018, 2.341, 3.946], [13.292, 9.601, 8.591], [1.41, 1.634, 13.638], [5.25, 2.954, 3.71], [7.265, 3.88, 0.458], [3.062, 10.376, 10.504], [3.401, 11.008, 1.795], [4.124, 4.348, 13.676], [11.152, 4.037, 0.67], [14.33, 0.706, 8.068], [12.359, 13.068, 5.594], [5.211, 8.027, 0.101], [5.798, 10.879, 6.922], [11.493, 3.257, 9.605], [12.198, 11.565, 13.11], [9.234, 11.834, 10.277], [12.578, 3.751, 7.081], [12.472, 8.792, 12.607], [13.347, 6.092, 11.002], [9.116, 12.04, 4.651], [9.511, 7.751, 0.478], [5.034, 12.345, 10.449], [9.822, 9.742, 7.229], [0.307, 7.801, 6.116], [12.191, 3.137, 12.677], [13.588, 0.525, 12.506], [6.825, 14.37, 1.969], [12.105, 10.959, 1.976], [4.363, 8.743, 5.631], [1.452, 7.908, 14.193], [0.682, 12.566, 11.29], [9.721, 1.997, 6.36], [7.163, 8.894, 11.625], [0.773, 11.618, 0.819], [3.202, 14.307, 2.826]]}}, "structure_relaxed_by_dft": {"cubic_cell_side_angstrom": 14.616, "positions_angstrom": {"As": [[3.094, 0.361, 12.033], [11.422, 9.314, 5.188], [13.803, 2.959, 1.443], [7.879, 6.767, 13.372], [11.856, 6.951, 5.838], [7.967, 8.091, 4.582], [0.516, 13.556, 4.599], [5.013, 6.107, 7.531], [0.891, 7.585, 4.016], [7.473, 0.878, 6.025], [9.418, 10.745, 2.484], [12.367, 6.163, 3.532], [0.033, 5.249, 4.057], [14.008, 6.725, 0.751], [6.963, 7.292, 8.752], [2.811, 2.256, 3.004], [4.447, 2.146, 8.287], [7.422, 13.988, 12.405], [6.616, 2.884, 7.252]], "P": [[9.359, 6.335, 5.592], [9.954, 8.68, 3.477], [2.955, 5.9, 10.285], [6.01, 0.877, 13.526], [7.495, 2.482, 9.402], [4.707, 8.73, 9.516], [4.142, 14.42, 14.077], [4.521, 7.279, 11.192], [4.659, 4.734, 9.464], [4.96, 1.921, 11.798], [3.402, 7.824, 7.948], [5.843, 1.038, 9.926], [13.555, 8.01, 2.7], [6.229, 5.918, 10.562], [0.562, 4.903, 1.8]], "Sb": [[0.206, 8.997, 10.685], [3.266, 6.363, 1.332], [0.543, 4.993, 8.394], [2.284, 13.715, 8.891], [11.175, 0.197, 3.966], [7.789, 3.59, 12.143], [7.475, 6.316, 2.502], [1.581, 1.625, 5.54], [0.463, 14.147, 1.964], [9.722, 1.042, 9.134]], "Te": [[4.335, 11.952, 13.77], [1.09, 2.588, 9.962], [11.967, 13.719, 1.367], [6.391, 12.22, 4.657], [1.454, 11.331, 7.665], [11.077, 7.944, 8.9], [9.451, 10.471, 12.769], [5.981, 9.881, 2.817], [9.044, 1.79, 1.62], [3.879, 0.098, 6.495], [8.128, 12.69, 14.612], [12.254, 12.395, 10.315], [5.054, 5.483, 4.094], [9.012, 4.39, 4.077], [9.419, 1.212, 12.349], [8.906, 5.591, 7.983], [1.844, 11.278, 4.917], [7.775, 13.615, 7.815], [2.488, 4.254, 6.429], [9.757, 5.597, 11.809], [1.939, 4.746, 12.258], [13.203, 2.334, 3.949], [13.049, 9.903, 8.582], [1.341, 1.48, 13.783], [5.25, 2.789, 3.738], [7.542, 3.854, 0.475], [3.501, 10.353, 10.996], [3.306, 11.125, 1.613], [4.09, 4.39, 13.969], [11.502, 3.983, 0.779], [14.602, 0.807, 8.076], [12.697, 13.039, 5.55], [5.502, 7.986, 0.634], [5.743, 11.086, 7.109], [11.461, 3.446, 9.62], [12.314, 11.781, 13.039], [9.364, 11.643, 10.266], [12.75, 3.848, 7.2], [12.74, 8.843, 12.533], [13.476, 6.453, 10.839], [9.264, 12.187, 4.711], [9.493, 7.661, 0.638], [4.972, 12.603, 10.339], [9.765, 9.818, 7.199], [0.03, 7.727, 6.506], [12.22, 3.321, 12.707], [13.438, 0.844, 12.838], [7.046, 14.489, 1.972], [12.048, 11.02, 1.984], [4.332, 8.893, 5.824], [1.507, 7.983, 14.422], [0.65, 12.299, 10.995], [9.869, 1.959, 6.372], [7.12, 8.936, 12.062], [0.671, 11.64, 0.742], [3.318, 14.333, 2.787]]}}, "structure_as_vasp_had_left_it": {"cubic_cell_side_angstrom": 14.614, "positions_angstrom": {"As": [[3.06, 0.352, 11.99], [11.482, 9.316, 5.18], [13.817, 2.995, 1.422], [7.87, 6.774, 13.34], [11.891, 6.951, 5.849], [8.025, 8.119, 4.57], [0.456, 13.617, 4.607], [5.068, 5.999, 7.523], [0.913, 7.602, 4.025], [7.434, 0.864, 6.044], [9.456, 10.769, 2.498], [12.399, 6.169, 3.538], [0.071, 5.256, 4.06], [14.031, 6.756, 0.759], [6.985, 7.249, 8.74], [2.826, 2.337, 3.083], [4.425, 2.132, 8.314], [7.378, 13.987, 12.429], [6.595, 2.877, 7.276]], "P": [[9.382, 6.353, 5.586], [10.013, 8.698, 3.46], [2.951, 5.932, 10.288], [5.949, 0.859, 13.534], [7.485, 2.443, 9.425], [4.711, 8.7, 9.429], [4.106, 14.324, 14.013], [4.54, 7.309, 11.15], [4.633, 4.717, 9.496], [4.936, 1.908, 11.802], [3.46, 7.73, 7.863], [5.825, 1.014, 9.94], [13.577, 8.027, 2.71], [6.215, 5.902, 10.553], [0.591, 4.928, 1.801]], "Sb": [[0.143, 8.882, 10.818], [3.298, 6.382, 1.324], [0.562, 4.993, 8.423], [2.22, 13.655, 8.873], [11.133, 0.254, 3.943], [7.736, 3.58, 12.099], [7.495, 6.348, 2.487], [1.612, 1.679, 5.525], [0.535, 14.255, 1.974], [9.707, 0.992, 9.138]], "Te": [[4.367, 11.876, 13.673], [1.078, 2.599, 10.011], [11.984, 13.805, 1.357], [6.37, 12.227, 4.65], [1.453, 11.266, 7.569], [11.066, 7.975, 8.904], [9.411, 10.432, 12.842], [6.019, 9.884, 2.763], [9.038, 1.855, 1.621], [3.847, 0.095, 6.513], [8.114, 12.719, 0.035], [12.244, 12.33, 10.437], [5.08, 5.592, 4.103], [9.017, 4.409, 4.069], [9.383, 1.195, 12.361], [8.954, 5.583, 7.979], [1.675, 11.293, 4.81], [7.738, 13.598, 7.831], [2.525, 4.282, 6.458], [9.738, 5.56, 11.763], [1.916, 4.814, 12.266], [13.195, 2.361, 3.929], [13.08, 9.908, 8.673], [1.352, 1.524, 13.744], [5.28, 2.874, 3.824], [7.512, 3.893, 0.45], [3.237, 10.293, 10.734], [3.408, 11.203, 1.648], [4.093, 4.385, 13.954], [11.518, 4.019, 0.748], [14.585, 0.76, 8.168], [12.621, 13.061, 5.526], [5.519, 8.014, 0.568], [5.718, 11.022, 7.07], [11.449, 3.423, 9.603], [12.311, 11.626, 13.217], [9.395, 11.676, 10.336], [12.802, 3.766, 7.201], [12.604, 8.738, 12.593], [13.454, 6.345, 10.869], [9.273, 12.2, 4.738], [9.505, 7.704, 0.575], [4.94, 12.437, 10.386], [9.814, 9.861, 7.177], [0.042, 7.736, 6.518], [12.196, 3.246, 12.676], [13.466, 0.789, 12.816], [7.068, 14.526, 2.008], [12.097, 11.108, 1.971], [4.379, 8.827, 5.746], [1.531, 8.039, 14.446], [0.681, 12.32, 11.117], [9.832, 1.96, 6.388], [7.122, 8.937, 11.987], [0.768, 11.757, 0.731], [3.364, 14.392, 2.771]]}}, "notes_on_the_results": {"why_null": "Values of youngs_modulus_gpa, bulk_modulus_gpa and shear_modulus_gpa that aren't known to be sound are left out."}, "run_times": ["melt and quench on a learned NEP in LAMMPS, and an anneal on PET-MAD-S 1.6, 6 runs (100 atoms): 841 to 1,252 s each on 4 vCPUs (AMD EPYC).", "r²SCAN+rVV10 relaxation in our DFT code, 6 runs (100 atoms): 102 to 132 s each on 8 vCPUs (AMD EPYC).", "r²SCAN optical spectrum and HSE06 levels in our DFT code, 6 runs (100 atoms): 125 to 188 s each on 16 vCPUs (AMD EPYC, Intel Xeon)."]}